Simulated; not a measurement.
{"formula": "La2Co2Te", "space_group": "P6_3/mmc", "property": "magnetic moments under pressure", "method": {"name": "r²SCAN, from cells of slightly less and more volume with the shape and atoms relaxed, at 0 K", "program": "dft", "known_error": "In our tests of r²SCAN on three strongly magnetic metals, the net moment's fall with pressure was within 12% of the measured one in two of them, but three times too small in YFe₂, and in 29 crystals whose d ln m/d ln V was 1 or more, another meta-GGA found no magnetic order in half, and typically differed by a factor of two in the rest."}, "notes": ["The values leave out spin–orbit coupling.", "The remaining notes are on the crystal's structure and ground state.", "r²SCAN can give a metal moments that are too large, or that the real one lacks, and can choose the wrong order."], "caution": "The crystal's structure or ground state is in some doubt; see the notes after the results.", "values": {"log_moment_slope_with_log_volume": 1.27, "hydrostatic_bulk_modulus_GPa": 67.8}, "structure": {"cell": {"a": 4.153, "c": 17.191}, "sites": [["La", "4e", 0, 0, 0.1164], ["Co", "4f", "1/3", "2/3", 0.5043], ["Te", "2c", "1/3", "2/3", 0.25]], "relaxed_in": "r²SCAN", "starting_structure": "a calculated one, made by putting other elements into a structure from the Materials Project or the Crystallography Open Database and relaxing it with the learned potential PET-OMat"}, "ground_state": {"method": "r²SCAN", "program": "dft", "energy_above_hull_meV_per_atom": 60, "magnetic_order": "ferromagnetic", "kind_of_order_is_decided_in_this_method": false}, "notes_on_the_results": {"notes": ["With 2% less and more volume (steps of 0.02 in ln V), and the shape and atoms relaxed, in the same magnetic order, the pressure changes by +1.41 and −1.30 GPa, which is a bulk modulus of 67.8 GPa. Each 1% of volume changes a by 0.38% and c by 0.24%.", "The integral of the spin density's size, which is 0.96 μB per atom, changes by −2.55% when squeezed and by +2.55% when stretched, so d ln m/d ln V is 1.27. The net moment changes by +0.019 and −0.025 μB per formula unit.", "The remaining notes are on the crystal's structure and ground state.", "The magnetic order is undecided, since the lowest states are too close to rank with confidence."]}, "run_times": {"this_property": ["r²SCAN relaxation in a fixed cell, 5 runs (10 atoms, 432 k-points, spin-polarised): from 23 s to 36 s (both of those: 1 step) on 16 vCPUs (Intel Xeon), summing to 2.4 min."]}}